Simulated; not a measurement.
{"formula": "Sm3Sb5O12", "space_group": "I-43m", "property": "refractive index and optical absorption", "method": {"name": "r²SCAN by independent particles, moved to HSE06's gap, without excitons, local fields, phonons or spin–orbit coupling", "program": "our DFT code"}, "notes": ["If p, d or f levels of Sb form a band edge, spin–orbit coupling mixes them, which can brighten a weak or forbidden transition, though not one that parity forbids. The 4f electrons of Sm are held in the core, so every transition from or to them is missing, and the real crystal can absorb light below these onsets.", "Coordinates of k are in the reciprocal axes of the conventional cell.", "The remaining notes are on the crystal's structure and ground state.", "Sm is calculated as trivalent, with its 4f electrons held in the core, so their moment and levels are left out. Its PAW file is pslibrary's, regenerated with an added f projector that was set by agreement with VASP.", "Sm's empty 4f level may really lie below the conduction band, and narrow the gap.", "The gap in r²SCAN is usually too narrow, unless a real 4f level lies inside it.", "The ground state's values with spin–orbit coupling are our DFT code's without it, plus the changes that VASP finds in r²SCAN, since our DFT code can't add it with our PAW files that hold 4f electrons in the core."], "values": {"refractive_index_at_long_wavelengths": 2.11, "electronic_permittivity": 4.44, "refractive_index_at_589_nm": 2.18, "abbe_number": 20, "onset_of_direct_absorption_at_1_per_μm_eV": 4.27, "onset_above_band_gap_eV": 0.01, "onset_of_direct_absorption_at_10_per_μm_eV": 4.28, "direct_absorption_at_589_nm_per_μm": 0, "efficiency_of_an_ideal_solar_cell_0.5_μm_thick_by_direct_absorption_percent": 0.0}, "structure": {"cell": {"a": 10.941}, "sites": [["Sm", "12d", 0.25, 0.5, 0], ["Sb", "8c", 0.2447, 0.2447, 0.2447], ["Sb", "12e", 0.2811, 0, 0], ["O", "24g", 0.0986, 0.0986, 0.3931], ["O", "24g", 0.1388, 0.1388, 0.6636]], "relaxed_in": "r²SCAN", "starting_structure": "a calculated one from the Materials Project"}, "ground_state": {"method": "r²SCAN", "program": "our DFT code", "energy_above_hull_meV_per_atom": 0, "magnetic_order_without_4f_moments": "none"}, "notes_on_the_results": {"notes": ["Every transition is moved up by 0.63 eV, which makes the least direct gap 4.27 eV, as in HSE06. That is also its band gap, to within 0.02 eV.", "The transition across r²SCAN's least direct gap, at a point near k = (0.32, 0.32, 0.32), is weak: its Kane energy 2|p|²/m is 0.56 eV, as a mean over polarisations. The first transition at that point whose mean Kane energy is 1 eV or more lies 0.32 eV higher. But absorption is strong just above that gap, so the transition across the least direct gap doesn't describe the edge.", "Up to 11 eV, the mean ε₂, smoothed, has 5 peaks, of which the lowest in energy and the most prominent are 4.2 at 4.5 eV, 5.0 at 5.4 eV, 5.0 at 6.5 eV and 5.2 at 7.7 eV.", "The onsets share the error of HSE06's gap. In our tests on crystals other than halides to which it gave 4 to 6 eV, HSE06 missed 14 measured band gaps by 0.4 eV on average, nearly always too narrow, and 28 edges of absorption by as much, either way."], "on_the_method": {"known_error": "We have no test with 4f electrons held in the core, and in our tests on 54 other crystals with direct gaps over 1.2 eV, it missed the refractive index measured below the gap by 3% on average."}}, "run_times": {"this_property": ["Our DFT code, HSE06 single point with band energies (40 atoms, 2×2×2 k-mesh, bands at 4 k-points): 4.9 min on 16 vCPUs (AMD EPYC).", "Our DFT code, r²SCAN single point with independent-particle optics (40 atoms, 3×3×3 k-mesh, 163 empty bands): 5.2 min on 16 vCPUs (Intel Xeon).", "Our DFT code, r²SCAN single point with independent-particle optics (40 atoms, 3×3×3 k-mesh, 1 k-point for the optics, 104 empty bands): 86 s on 4 vCPUs (AMD EPYC).", "Together these used 2.8 vCPU-hours."]}}